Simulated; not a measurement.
{"formula": "Bi2S3", "space_group": "Pnma", "property": "the elastic constants, and the bulk, shear and Young's moduli", "method": {"name": "small strains, starting from the crystal as relaxed in r²SCAN", "program": "our DFT code", "run_in": "r²SCAN", "as_run": ["Our DFT code strained the relaxed crystal, in r²SCAN."], "by_quantity": ["bulk modulus: r²SCAN, Hill's mean"], "in_general": "The cell is strained slightly along each independent direction, its atoms are relaxed, and the elastic constants are read from the stresses, in the ground state's own method and magnetic order. The moduli are Hill's means for a dense polycrystal at 0 K. They say how a perfect crystal gives at first, and nothing of when it yields or breaks. Our DFT code, VASP or ABINIT gives the forces and stresses, and our own scripts fit the constants to them. Outside our DFT code they also relax the atoms, and they correct VASP's stress for its cutoff."}, "notes": ["Our DFT code strained the relaxed crystal, in r²SCAN."], "caution": "Some of these results are doubtful; see the notes after them.", "structure": {"cell": {"a": 11.654, "b": 4.001, "c": 11.179}, "sites": [["Bi", "4c", 0.0194, 0.25, 0.1735], ["Bi", "4c", 0.3444, 0.25, 0.967], ["S", "4c", 0.0476, 0.25, 0.6282], ["S", "4c", 0.2102, 0.25, 0.309], ["S", "4c", 0.3786, 0.25, 0.5564]], "relaxed_in": "r²SCAN", "starting_structure": "a measured one from the Crystallography Open Database"}, "values": {"bulk_modulus_in_GPa": 28, "shear_modulus_in_GPa": 13, "Young's_modulus_in_GPa": 33}, "notes_on_the_results": {"notes": ["Elastic constants in GPa (atoms relaxed under strains of about 1%, x along a and y in the plane of a and b): C₁₁ = 28.9, C₁₂ = 16.2, C₁₃ = 13.8, C₂₂ = 88.8, C₂₃ = 23.5, C₃₃ = 58.1, C₄₄ = 29.2, C₅₅ = 20.1, C₆₆ = 2.1.", "A polycrystal, by Hill's mean: bulk modulus 27.9 GPa, shear modulus 12.9 GPa, Young's modulus 33.4 GPa, Poisson's ratio 0.30. The crystal is so anisotropic that the mean is only a rough guide, since Reuss's and Voigt's bounds put the shear modulus between 7.3 and 18.4 GPa."]}, "run_times": {"this_calculation": ["Our DFT code, r²SCAN relaxation in a fixed cell for the elastic constants, 7 runs (20 atoms, 40 k-points): from 18 s (3 steps) to 1.8 min (6 steps) on 16 vCPUs, summing to 6.6 min."]}}